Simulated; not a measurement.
{"material": "amorphous SiO₂/largely crystalline HfO₂ with an oxide layer of 50% Nd and 50% W", "family": "dipole layers between amorphous silica and largely crystalline hafnia", "design": {"dopant": "W", "codopant": "Nd", "share": 50}, "added_cations_1e14_per_cm2": {"Nd": 3.63, "W": 3.63}, "method": "Learned potentials made this structure. NEP89 quenched the two films, and PET-MAD relaxed them, and then, with every mass set to 25 u, melted the middle of the stack at 5000 K, held it at 3200 K for 4.5 ps, cooled it to 1400 K in 9 ps and then to 100 K, and relaxed it. r²SCAN in our DFT code at 500 eV (PAW, Γ point, dipole correction) then relaxed it for up to 12 steps, towards 0.12 eV/Å. Atoms tagged 0 stayed where the potentials put them, and those tagged 2 moved as one body. The undoped stacks' and crystalline oxides' values were calculated beforehand in our DFT code, with the same PAW files. A threshold shift is the vacuum step of a blank, which is the same stack with a layer of HfO₂, less this stack's. The learned potential is poor for open 4f shells, so it melted La in place of Nd, and only the DFT relaxation tells the two apart. There Nd is trivalent, with its 4f electrons held in the core, so their levels are left out of the gap.", "check_against_measurements": "This method missed its check: for six elements, differences between mean shifts were 0.32 V off, where 0.25 was allowed and predicting no change gives 0.44. That supports a large change's direction, and not its size. The other quantities are unchecked. No measured shift was compared for Nd. No measured shift was compared for W.", "limits": "There is no silicon channel, gate metal or fixed charge, and the layer was put at the interface by hand. The potentials have no explicit long-range electrostatics. PET-MAD's energies favour large dipoles more than r²SCAN's do, so it probably exaggerates differences between layers. The slab's free faces can set its gap. The melt's height is fixed by an assumed volume for each oxide, which the added thickness mostly repeats.", "note": "This is one small glass. Its step scatters from glass to glass by 0.6 to 1.2 V, depending on the layer, so only the mean of many is a prediction. A state's shares are as our DFT code divides it among the atoms, and another division would give other shares.", "caution": "Some of these results are doubtful; see the notes after them.", "zero_of_the_shifts": "The blank only adds HfO₂ to HfO₂, which should shift nothing, yet its vacuum step lies 0.26 ± 0.05 V from that of the stack with no layer, for an unknown cause. So the zero of these shifts is unsure by about that much, and those from the blank were mostly more negative than the measured ones.", "threshold_shift_of_all_cells_V": {"mean": -0.322, "standard_error": 0.081, "cells": 128, "mean_from_the_stack_with_no_layer": -0.058}, "r2SCAN": {"vacuum_step_hafnia_less_silica_eV": -0.779, "slab_gap_eV": 3.294, "highest_filled_state_shares": {"O": 0.95, "Si": 0.0, "Hf": 0.02, "W": 0.01, "Nd": 0.01}, "lowest_empty_state_shares": {"O": 0.4, "Si": 0.0, "Hf": 0.08, "W": 0.51, "Nd": 0.01}, "threshold_shift_V": -1.042, "largest_force_left_eV_per_angstrom": 0.11, "dopants": {"Nd": {"effective_coordination_number": 5.38, "oxygen_bond_angstrom": 2.366, "share_of_its_oxygens_on_Si": 0.33, "share_of_its_oxygens_on_Hf": 0.43}, "W": {"effective_coordination_number": 4.47, "oxygen_bond_angstrom": 1.836, "share_of_its_oxygens_on_Si": 0.15, "share_of_its_oxygens_on_Hf": 0.55}}, "Si_O_Si_bridges": 43, "oxygens_on_one_Si": 9, "O_O_bonds": 0}, "structure_from_the_learned_potentials": {"cell_angstrom": [10.5, 10.5, 30.0], "elements": "O O Si O O O O O O Si Si Si Si O O Si O Si O O O Si Si O O Si O O Si O O O O Si O Si Si O O Si O O O O O O O O Si O O O Si O O O O Si Si Si Si O Si Si O O O O O Si O O Hf O O Hf O Hf Hf O O O Hf Hf O O Hf O Hf O Hf O O O Hf O Hf O O O O O Hf O O O O O O O O O O O O O O O O Hf O O Hf Hf O O O Hf O O Hf Hf O O O Hf O O Hf Hf O Hf Hf Hf W Nd O O Nd W O Nd O O O Nd O O O O O O O O O O O O W W", "tags": "11001001010010001110111011101010100111100110100101100101011000010011101021212121212121112222221211111221222211121111211111121122221122221221212211111111111111111111111111", "positions_angstrom": [[9.732, 2.998, 12.691], [4.419, 8.411, 9.889], [0.344, 5.976, 6.188], [9.718, 9.804, 5.377], [2.893, 2.172, 9.076], [4.152, 6.838, 7.875], [7.251, 0.693, 5.261], [9.537, 4.46, 10.556], [0.529, 8.757, 7.495], [6.748, 9.664, 12.748], [0.458, 9.596, 8.867], [3.5, 6.407, 6.448], [3.702, 4.917, 11.758], [6.832, 5.11, 6.738], [0.654, 3.058, 7.92], [5.507, 4.121, 6.606], [6.955, 10.466, 9.709], [9.391, 8.577, 11.229], [7.768, 5.638, 9.102], [6.113, 8.684, 7.881], [7.381, 5.37, 11.83], [4.344, 2.972, 9.376], [8.43, 5.617, 10.577], [4.323, 5.068, 5.991], [0.311, 8.729, 12.153], [1.799, 9.222, 11.494], [2.206, 5.11, 12.232], [5.189, 3.599, 8.114], [1.236, 2.057, 9.031], [5.562, 2.706, 5.734], [3.824, 0.794, 13.861], [8.28, 10.356, 7.464], [6.44, 9.708, 14.281], [6.818, 10.139, 8.147], [4.544, 0.043, 5.345], [2.215, 0.781, 13.495], [7.725, 5.538, 13.417], [5.796, 8.556, 12.033], [9.638, 9.372, 9.845], [5.759, 1.071, 5.898], [3.595, 9.379, 7.495], [4.548, 6.298, 11.631], [5.45, 2.075, 10.19], [9.48, 6.137, 7.118], [9.218, 5.935, 13.661], [8.721, 3.647, 7.468], [3.735, 7.748, 5.486], [1.65, 9.124, 9.893], [0.486, 8.895, 5.861], [0.467, 2.319, 10.438], [9.111, 7.059, 10.856], [1.92, 6.02, 6.666], [4.563, 8.34, 8.299], [8.194, 2.165, 10.601], [1.916, 9.595, 5.416], [3.891, 4.181, 10.336], [0.292, 7.362, 5.292], [4.473, 7.886, 11.418], [6.812, 1.298, 10.64], [8.717, 0.44, 5.993], [3.476, 9.358, 5.867], [0.119, 4.393, 5.709], [10.071, 3.192, 6.704], [9.587, 2.911, 11.117], [9.642, 1.796, 5.991], [0.574, 0.648, 8.491], [3.043, 8.386, 12.052], [1.948, 0.251, 11.988], [6.598, 0.656, 12.109], [8.234, 5.179, 7.605], [8.361, 9.142, 12.38], [5.866, 0.78, 7.494], [6.661, 5.87, 23.212], [8.759, 7.78, 20.24], [4.912, 6.983, 22.921], [6.897, 6.938, 19.503], [6.659, 4.497, 24.684], [4.917, 4.469, 20.4], [1.413, 3.206, 24.312], [10.051, 1.911, 17.053], [3.163, 4.497, 24.683], [1.123, 2.631, 19.512], [8.412, 8.456, 24.308], [1.786, 9.788, 16.65], [1.414, 9.711, 22.726], [3.452, 6.158, 17.318], [8.151, 4.09, 20.644], [8.939, 2.47, 19.905], [3.16, 5.87, 23.21], [3.161, 9.747, 24.684], [10.162, 0.623, 23.208], [10.162, 4.499, 24.685], [3.162, 2.056, 24.739], [6.662, 7.306, 24.737], [1.642, 9.636, 20.554], [1.413, 4.461, 22.729], [10.163, 6.518, 19.414], [5.021, 6.308, 19.218], [10.175, 9.869, 16.38], [3.16, 0.465, 21.058], [3.354, 3.246, 20.674], [8.41, 4.461, 22.73], [8.412, 3.206, 24.312], [8.51, 8.403, 15.338], [10.162, 2.058, 24.736], [3.161, 7.306, 24.735], [4.912, 1.735, 22.922], [10.162, 7.309, 24.736], [8.306, 5.429, 19.052], [5.411, 2.334, 15.203], [3.287, 3.776, 15.46], [8.41, 9.711, 22.724], [3.458, 8.643, 20.055], [1.391, 10.489, 18.71], [4.77, 3.798, 18.41], [4.947, 0.26, 18.657], [8.411, 6.986, 22.921], [6.421, 8.627, 20.395], [6.69, 5.731, 21.121], [10.109, 9.178, 14.337], [1.034, 7.783, 20.182], [6.73, 0.466, 21.112], [10.212, 1.332, 19.022], [6.661, 0.62, 23.212], [1.378, 5.428, 19.035], [3.095, 5.759, 20.994], [10.161, 9.749, 24.678], [1.413, 8.456, 24.308], [4.911, 9.708, 22.727], [1.413, 1.738, 22.922], [8.248, 9.699, 20.627], [1.608, 4.222, 20.653], [4.913, 4.459, 22.727], [6.662, 2.056, 24.738], [6.662, 9.747, 24.683], [4.912, 8.454, 24.311], [10.148, 5.245, 21.039], [8.411, 1.737, 22.921], [3.161, 0.62, 23.213], [2.911, 6.906, 19.177], [1.411, 6.986, 22.92], [4.962, 10.043, 20.465], [10.161, 5.871, 23.213], [4.913, 3.205, 24.31], [8.598, 8.815, 17.115], [5.208, 4.966, 16.45], [3.383, 8.778, 15.898], [3.644, 6.342, 14.8], [5.123, 10.292, 16.036], [2.387, 6.884, 15.91], [6.986, 8.13, 17.646], [0.636, 4.506, 13.737], [4.465, 3.846, 12.855], [9.612, 7.476, 17.638], [1.822, 7.933, 17.641], [3.343, 1.964, 18.626], [1.338, 10.425, 14.517], [1.008, 7.984, 15.028], [9.288, 0.616, 14.25], [8.075, 2.905, 15.409], [6.61, 5.401, 14.482], [7.598, 0.301, 16.565], [3.002, 0.851, 16.603], [2.059, 2.392, 13.631], [1.198, 5.56, 15.826], [8.855, 10.055, 18.665], [10.205, 0.136, 20.916], [6.42, 3.237, 20.607], [3.992, 2.733, 14.231], [8.81, 1.406, 15.804]]}, "structure_after_r2SCAN": {"cell_angstrom": [10.5, 10.5, 30.0], "elements": "O O Si O O O O O O Si Si Si Si O O Si O Si O O O Si Si O O Si O O Si O O O O Si O Si Si O O Si O O O O O O O O Si O O O Si O O O O Si Si Si Si O Si Si O O O O O Si O O Hf O O Hf O Hf Hf O O O Hf Hf O O Hf O Hf O Hf O O O Hf O Hf O O O O O Hf O O O O O O O O O O O O O O O O Hf O O Hf Hf O O O Hf O O Hf Hf O O O Hf O O Hf Hf O Hf Hf Hf W Nd O O Nd W O Nd O O O Nd O O O O O O O O O O O O W W", "tags": "11001001010010001110111011101010100111100110100101100101011000010011101021212121212121112222221211111221222211121111211111121122221122221221212211111111111111111111111111", "positions_angstrom": [[9.769, 3.11, 12.646], [4.425, 8.46, 9.877], [0.344, 5.976, 6.188], [9.718, 9.804, 5.377], [2.907, 2.157, 9.056], [4.152, 6.838, 7.875], [7.251, 0.693, 5.261], [9.592, 4.461, 10.436], [0.529, 8.757, 7.495], [6.814, 9.672, 12.71], [0.458, 9.596, 8.867], [3.5, 6.407, 6.448], [3.775, 4.96, 11.696], [6.832, 5.11, 6.738], [0.654, 3.058, 7.92], [5.507, 4.121, 6.606], [6.97, 10.486, 9.698], [9.436, 8.575, 11.19], [7.772, 5.661, 9.095], [6.113, 8.684, 7.881], [7.498, 5.369, 11.829], [4.351, 2.964, 9.371], [8.498, 5.623, 10.544], [4.323, 5.068, 5.991], [0.375, 8.768, 12.079], [1.872, 9.233, 11.426], [2.293, 5.172, 12.195], [5.189, 3.599, 8.114], [1.25, 2.052, 9.024], [5.562, 2.706, 5.734], [3.972, 0.867, 13.682], [8.28, 10.356, 7.464], [6.557, 9.686, 14.245], [6.818, 10.139, 8.147], [4.544, 0.043, 5.345], [2.364, 0.866, 13.329], [7.903, 5.513, 13.402], [5.847, 8.589, 11.982], [9.637, 9.382, 9.812], [5.759, 1.071, 5.898], [3.595, 9.379, 7.495], [4.636, 6.322, 11.531], [5.469, 2.09, 10.193], [9.48, 6.137, 7.118], [9.396, 5.93, 13.609], [8.721, 3.647, 7.468], [3.735, 7.748, 5.486], [1.674, 9.094, 9.837], [0.486, 8.895, 5.861], [0.492, 2.311, 10.433], [9.208, 7.052, 10.813], [1.92, 6.02, 6.666], [4.563, 8.34, 8.299], [8.22, 2.195, 10.582], [1.916, 9.595, 5.416], [3.877, 4.195, 10.284], [0.292, 7.362, 5.292], [4.523, 7.912, 11.395], [6.844, 1.321, 10.63], [8.717, 0.44, 5.993], [3.476, 9.358, 5.867], [0.119, 4.393, 5.709], [10.071, 3.192, 6.704], [9.618, 2.946, 11.081], [9.642, 1.796, 5.991], [0.574, 0.648, 8.491], [3.083, 8.382, 12.03], [2.064, 0.282, 11.844], [6.666, 0.676, 12.098], [8.234, 5.179, 7.605], [8.407, 9.145, 12.311], [5.866, 0.78, 7.494], [6.943, 5.903, 22.971], [9.032, 7.813, 20.017], [5.194, 7.016, 22.68], [7.164, 6.966, 19.265], [6.942, 4.53, 24.444], [5.188, 4.472, 20.142], [1.696, 3.239, 24.072], [10.216, 2.006, 16.868], [3.445, 4.53, 24.442], [1.41, 2.692, 19.241], [8.694, 8.49, 24.067], [2.008, 9.886, 16.445], [1.697, 9.745, 22.485], [3.686, 6.268, 17.07], [8.438, 4.155, 20.411], [9.287, 2.532, 19.788], [3.443, 5.903, 22.969], [3.444, 9.78, 24.443], [10.444, 0.656, 22.967], [10.444, 4.533, 24.444], [3.444, 2.089, 24.498], [6.944, 7.339, 24.496], [1.912, 9.66, 20.332], [1.696, 4.494, 22.488], [10.434, 6.576, 19.159], [5.318, 6.274, 18.911], [10.352, 9.976, 16.209], [3.443, 0.508, 20.8], [3.612, 3.288, 20.482], [8.692, 4.494, 22.489], [8.694, 3.239, 24.071], [8.702, 8.459, 15.163], [10.444, 2.091, 24.496], [3.443, 7.339, 24.494], [5.194, 1.768, 22.681], [10.444, 7.342, 24.495], [8.586, 5.476, 18.812], [5.577, 2.388, 15.053], [3.434, 3.843, 15.332], [8.692, 9.744, 22.483], [3.731, 8.668, 19.832], [1.653, 10.554, 18.507], [4.964, 3.736, 18.188], [5.19, 0.269, 18.43], [8.694, 7.019, 22.68], [6.689, 8.632, 20.196], [6.951, 5.774, 20.882], [10.272, 9.27, 14.195], [1.308, 7.817, 19.964], [7.001, 0.49, 20.869], [10.479, 1.392, 18.814], [6.944, 0.654, 22.971], [1.645, 5.48, 18.788], [3.373, 5.799, 20.74], [10.443, 9.782, 24.437], [1.695, 8.49, 24.068], [5.194, 9.741, 22.486], [1.696, 1.771, 22.68], [8.519, 9.718, 20.412], [1.871, 4.275, 20.404], [5.195, 4.492, 22.486], [6.945, 2.089, 24.497], [6.945, 9.78, 24.442], [5.195, 8.487, 24.07], [10.434, 5.309, 20.8], [8.694, 1.77, 22.68], [3.444, 0.654, 22.972], [3.17, 6.95, 18.935], [1.694, 7.019, 22.679], [5.243, 10.047, 20.241], [10.443, 5.905, 22.972], [5.195, 3.238, 24.069], [8.792, 8.911, 16.93], [5.34, 4.968, 16.303], [3.616, 8.898, 15.731], [3.848, 6.462, 14.546], [5.304, 10.434, 15.95], [2.612, 7.002, 15.671], [7.187, 8.226, 17.471], [0.771, 4.524, 13.655], [4.602, 3.905, 12.749], [9.816, 7.564, 17.429], [2.042, 8.01, 17.435], [3.566, 1.931, 18.524], [1.491, 10.553, 14.38], [1.241, 8.136, 14.864], [9.44, 0.678, 14.064], [8.216, 2.95, 15.231], [6.804, 5.402, 14.486], [7.764, 0.364, 16.391], [3.206, 0.982, 16.417], [2.196, 2.478, 13.47], [1.417, 5.676, 15.597], [9.084, 10.144, 18.471], [10.487, 0.168, 20.69], [6.72, 3.283, 20.328], [4.132, 2.783, 14.117], [8.977, 1.469, 15.627]]}, "notes_on_the_results": {"known_limit": "Where our DFT code holds a lanthanide's 4f shell in the core, it uses pslibrary's PAW files with an added f projector. That projector was set by agreement with VASP, so a repeat in VASP isn't wholly independent. "}, "run_times": ["melt and quench of 2 cells with the learned potential PET-MAD, 64 runs (170 atoms): 2,180 to 5,684 s each on 4 vCPUs (AMD EPYC, Intel Xeon).", "r²SCAN relaxation in our DFT code, 128 runs (170 atoms): 143 to 1,262 s each on 16 vCPUs (AMD EPYC, Intel Xeon).", "HSE06 single point in our DFT code, 4 runs (170 atoms): 430 to 771 s each on 16 vCPUs (AMD EPYC, Intel Xeon)."]}